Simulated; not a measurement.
{"material": "amorphous SiO₂/largely crystalline HfO₂ with an oxide layer of 75% Sc and 25% Zr", "family": "dipole layers between amorphous silica and largely crystalline hafnia", "design": {"dopant": "Sc", "codopant": "Zr", "share": 25}, "added_cations_1e14_per_cm2": {"Sc": 5.44, "Zr": 1.81}, "method": "Learned potentials made this structure. NEP89 quenched the two films, and PET-MAD relaxed them, and then, with every mass set to 25 u, melted the middle of the stack at 5000 K, held it at 3200 K for 4.5 ps, cooled it to 1400 K in 9 ps and then to 100 K, and relaxed it. r²SCAN at 500 eV (PAW, Γ point, dipole correction) then relaxed it for up to 12 steps, towards 0.12 eV/Å. Atoms tagged 0 stayed where the potentials put them, and those tagged 2 moved as one body. The undoped stacks' and crystalline oxides' values were calculated beforehand in the DFT code, with the same PAW files. A threshold shift is the vacuum step of a blank, which is the same stack with a layer of HfO₂, less this stack's.", "check_against_measurements": "This method missed its check: for six elements, differences between mean shifts were 0.32 V off, where 0.25 was allowed and predicting no change gives 0.44. That supports a large change's direction, and not its size. The other quantities are unchecked. Measured with Sc alone, in other stacks: −0.05 V for a whole film of its oxide, with fixed charge taken out (Adachi et al., ECS Transactions 11(4), 157, 2007). No measured shift was compared for Zr.", "limits": "There is no silicon channel, gate metal or fixed charge, and the layer was put at the interface by hand. The potentials have no explicit long-range electrostatics. PET-MAD's energies favour large dipoles more than r²SCAN's do, so it probably exaggerates differences between layers. The slab's free faces can set its gap. The melt's height is fixed by an assumed volume for each oxide, which the added thickness mostly repeats.", "note": "This is one small glass. Its step scatters from glass to glass by 0.6 to 1.2 V, depending on the layer, so only the mean of many is a prediction. A state's shares are as the DFT code divides it among the atoms, and another division would give other shares.", "zero_of_the_shifts": "The blank only adds HfO₂ to HfO₂, which should shift nothing, yet its vacuum step lies 0.26 ± 0.05 V from that of the stack with no layer, for an unknown cause. So the zero of these shifts is unsure by about that much, and those from the blank were mostly more negative than the measured ones. This layer's mean shift is negative from the blank and positive from the stack with no layer, so the calculation doesn't show which way it moves a threshold.", "threshold_shift_of_all_cells_V": {"mean": -0.124, "standard_error": 0.065, "cells": 127, "mean_from_the_stack_with_no_layer": 0.14}, "r2SCAN": {"vacuum_step_hafnia_less_silica_eV": 0.506, "slab_gap_eV": 2.548, "highest_filled_state_shares": {"O": 0.96, "Si": 0.0, "Hf": 0.04, "Sc": 0.0, "Zr": 0.0}, "lowest_empty_state_shares": {"O": 0.53, "Si": 0.47, "Hf": 0.0, "Sc": 0.0, "Zr": 0.0}, "threshold_shift_V": -2.167, "largest_force_left_eV_per_angstrom": 0.102, "dopants": {"Sc": {"effective_coordination_number": 4.63, "oxygen_bond_angstrom": 2.061, "share_of_its_oxygens_on_Si": 0.39, "share_of_its_oxygens_on_Hf": 0.65}, "Zr": {"effective_coordination_number": 5.68, "oxygen_bond_angstrom": 2.11, "share_of_its_oxygens_on_Si": 0.08, "share_of_its_oxygens_on_Hf": 0.92}}, "Si_O_Si_bridges": 43, "oxygens_on_one_Si": 9, "O_O_bonds": 0}, "structure_from_the_learned_potentials": {"cell_angstrom": [10.5, 10.5, 29.0], "elements": "O O O O O O Si O O O O Si O Si O O O O O O Si Si O O O Si O O Si Si O O Si O O O Si Si O O O Si O Si O Si O O O O O Si Si Si O O Si Si O Si O Si O Si O O O Si O O O Si O Hf Hf O O Hf O Hf Hf O O Hf O O Hf O O O O O Hf Hf Hf O O O O O O Hf O Hf O O O Hf O Hf O Hf Hf Hf O O Hf O O O O O O Hf O O O O O O O O Hf O O O Hf Hf O O Hf Hf O O O O O Sc O O O O O Sc O Sc O O Sc Sc O Zr Zr Sc O", "tags": "011100101001001010101011100101000010110010110100011001110010010011011101122211221122222221111111222122221222111221111121211112221121122121222111111111111111111111111", "positions_angstrom": [[5.513, 0.102, 5.61], [9.565, 0.663, 9.825], [10.306, 6.545, 12.148], [6.103, 6.91, 10.408], [1.048, 9.253, 6.373], [4.401, 6.578, 8.498], [4.215, 4.049, 9.457], [0.268, 1.223, 5.569], [5.56, 0.296, 12.642], [9.171, 1.807, 7.555], [7.974, 6.078, 5.44], [5.766, 3.879, 11.931], [6.774, 4.021, 6.419], [9.333, 6.546, 8.182], [8.119, 0.558, 11.999], [2.059, 8.61, 8.687], [9.717, 9.006, 11.196], [5.366, 3.629, 8.5], [9.284, 6.769, 9.786], [2.837, 3.448, 9.06], [5.125, 7.718, 9.453], [8.251, 4.642, 6.219], [4.57, 4.451, 10.91], [7.914, 7.424, 12.111], [9.496, 5.256, 15.767], [6.03, 10.327, 8.624], [4.247, 4.987, 6.456], [6.375, 0.228, 10.114], [10.263, 1.562, 8.707], [2.487, 8.664, 10.276], [8.074, 7.434, 7.628], [4.642, 2.486, 6.201], [9.298, 1.867, 5.935], [9.106, 3.44, 5.497], [0.202, 0.77, 12.233], [2.879, 0.58, 6.109], [6.586, 0.863, 11.591], [1.3, 6.077, 11.748], [4.71, 0.629, 8.083], [7.489, 8.835, 5.514], [2.746, 1.077, 13.195], [4.408, 0.924, 6.493], [2.045, 7.392, 11.174], [1.659, 0.061, 12.481], [7.22, 0.104, 7.57], [5.488, 3.684, 14.811], [5.75, 8.758, 8.387], [9.016, 5.047, 7.608], [2.831, 7.26, 6.553], [1.997, 2.891, 11.5], [2.102, 10.06, 10.975], [1.318, 0.357, 6.489], [1.547, 7.996, 7.28], [1.52, 3.56, 10.155], [1.832, 5.277, 13.076], [1.289, 5.131, 10.411], [7.268, 7.373, 6.194], [4.265, 6.544, 6.876], [5.406, 6.991, 13.046], [5.257, 3.793, 6.888], [1.049, 0.831, 8.026], [6.514, 6.649, 11.974], [5.643, 7.14, 6.234], [7.098, 10.354, 5.958], [6.35, 2.495, 11.408], [4.1, 8.578, 10.316], [0.276, 7.023, 7.562], [9.523, 0.115, 11.342], [6.854, 5.03, 12.031], [0.275, 2.944, 9.374], [8.124, 0.929, 5.297], [9.29, 7.454, 11.277], [7.234, 10.0, 18.053], [0.413, 1.804, 23.273], [0.414, 7.058, 23.271], [5.666, 2.957, 23.694], [1.878, 8.537, 17.352], [1.396, 2.107, 16.699], [9.167, 8.208, 23.696], [9.164, 9.644, 22.167], [0.56, 8.725, 18.909], [0.187, 7.515, 15.248], [2.158, 8.206, 23.697], [7.413, 7.06, 23.276], [7.413, 0.554, 21.686], [3.913, 0.554, 21.684], [2.164, 4.393, 22.174], [5.664, 8.208, 23.703], [9.164, 5.766, 23.644], [5.751, 4.125, 20.007], [0.534, 3.278, 18.327], [9.211, 4.351, 20.02], [9.127, 7.311, 16.538], [2.827, 6.709, 17.639], [7.323, 8.802, 19.652], [7.049, 3.378, 14.756], [7.417, 3.28, 21.88], [3.913, 5.806, 21.689], [0.416, 5.797, 21.691], [6.744, 7.3, 18.667], [0.415, 3.271, 21.882], [3.913, 7.056, 23.275], [5.66, 0.516, 23.641], [2.162, 9.641, 22.166], [4.613, 2.37, 15.254], [0.413, 8.521, 21.873], [2.166, 5.764, 23.646], [5.665, 4.397, 22.17], [9.808, 6.909, 18.423], [3.821, 0.176, 19.597], [1.536, 3.422, 15.072], [5.663, 9.645, 22.172], [9.167, 4.395, 22.173], [7.512, 3.341, 19.344], [5.93, 0.172, 15.702], [2.149, 9.586, 20.007], [0.51, 1.998, 19.872], [5.536, 9.583, 20.119], [2.161, 2.953, 23.702], [0.509, 0.593, 18.401], [3.914, 3.279, 21.885], [9.717, 1.958, 16.353], [8.908, 1.747, 19.485], [3.804, 3.484, 19.35], [1.861, 0.414, 15.829], [9.162, 0.514, 23.64], [3.914, 8.528, 21.886], [0.413, 0.547, 21.688], [3.308, 2.557, 17.49], [9.271, 9.345, 19.972], [7.412, 5.807, 21.692], [9.671, 9.2, 17.202], [1.857, 8.952, 15.33], [9.164, 2.956, 23.699], [5.662, 5.766, 23.644], [7.544, 4.615, 17.755], [7.414, 1.81, 23.269], [0.421, 5.28, 19.17], [7.413, 8.528, 21.885], [2.162, 0.511, 23.638], [3.912, 1.806, 23.27], [5.226, 1.498, 17.128], [1.68, 6.954, 19.315], [2.064, 4.355, 20.082], [2.512, 1.799, 19.883], [4.107, 5.219, 18.256], [4.375, 10.264, 17.704], [5.948, 9.004, 16.814], [1.421, 9.291, 13.415], [3.868, 8.994, 14.8], [2.627, 6.742, 15.41], [4.66, 7.406, 16.896], [5.184, 5.084, 15.554], [8.385, 3.536, 16.19], [1.34, 5.419, 17.193], [4.549, 7.018, 14.824], [7.22, 2.156, 17.5], [7.224, 7.553, 16.031], [4.522, 0.319, 14.251], [5.936, 5.881, 17.561], [4.803, 3.76, 13.254], [0.931, 5.524, 15.169], [8.964, 0.632, 17.74], [2.583, 3.132, 13.34], [5.108, 1.826, 19.184]]}, "structure_after_r2SCAN": {"cell_angstrom": [10.5, 10.5, 29.0], "elements": "O O O O O O Si O O O O Si O Si O O O O O O Si Si O O O Si O O Si Si O O Si O O O Si Si O O O Si O Si O Si O O O O O Si Si Si O O Si Si O Si O Si O Si O O O Si O O O Si O Hf Hf O O Hf O Hf Hf O O Hf O O Hf O O O O O Hf Hf Hf O O O O O O Hf O Hf O O O Hf O Hf O Hf Hf Hf O O Hf O O O O O O Hf O O O O O O O O Hf O O O Hf Hf O O Hf Hf O O O O O Sc O O O O O Sc O Sc O O Sc Sc O Zr Zr Sc O", "tags": "011100101001001010101011100101000010110010110100011001110010010011011101122211221122222221111111222122221222111221111121211112221121122121222111111111111111111111111", "positions_angstrom": [[5.513, 0.102, 5.61], [9.586, 0.665, 9.833], [10.33, 6.531, 12.142], [6.13, 6.872, 10.373], [1.048, 9.253, 6.373], [4.401, 6.578, 8.498], [4.222, 3.995, 9.486], [0.268, 1.223, 5.569], [5.574, 0.261, 12.635], [9.171, 1.807, 7.555], [7.974, 6.078, 5.44], [5.811, 3.824, 11.936], [6.774, 4.021, 6.419], [9.333, 6.546, 8.182], [8.134, 0.512, 11.994], [2.059, 8.61, 8.687], [9.725, 8.976, 11.146], [5.366, 3.629, 8.5], [9.293, 6.733, 9.78], [2.837, 3.448, 9.06], [5.142, 7.703, 9.451], [8.251, 4.642, 6.219], [4.602, 4.398, 10.928], [7.923, 7.391, 12.082], [9.564, 5.061, 15.751], [6.03, 10.327, 8.624], [4.247, 4.987, 6.456], [6.388, 0.2, 10.11], [10.263, 1.562, 8.707], [2.501, 8.623, 10.281], [8.074, 7.434, 7.628], [4.642, 2.486, 6.201], [9.298, 1.867, 5.935], [9.106, 3.44, 5.497], [0.211, 0.698, 12.26], [2.879, 0.58, 6.109], [6.603, 0.824, 11.594], [1.319, 6.031, 11.759], [4.71, 0.629, 8.083], [7.489, 8.835, 5.514], [2.761, 0.98, 13.196], [4.408, 0.924, 6.493], [2.075, 7.326, 11.144], [1.659, -0.029, 12.51], [7.22, 0.104, 7.57], [5.567, 3.514, 14.792], [5.75, 8.758, 8.387], [9.016, 5.047, 7.608], [2.831, 7.26, 6.553], [2.023, 2.783, 11.45], [2.097, 10.001, 10.99], [1.318, 0.357, 6.489], [1.547, 7.996, 7.28], [1.521, 3.521, 10.154], [1.851, 5.187, 13.05], [1.275, 5.079, 10.433], [7.268, 7.373, 6.194], [4.265, 6.544, 6.876], [5.417, 6.867, 13.0], [5.257, 3.793, 6.888], [1.049, 0.831, 8.026], [6.543, 6.582, 11.938], [5.643, 7.14, 6.234], [7.098, 10.354, 5.958], [6.382, 2.448, 11.379], [4.115, 8.552, 10.318], [0.276, 7.023, 7.562], [9.539, 0.079, 11.34], [6.912, 4.97, 11.975], [0.267, 2.952, 9.346], [8.124, 0.929, 5.297], [9.309, 7.425, 11.269], [7.313, 9.79, 18.025], [0.493, 1.534, 23.234], [0.494, 6.789, 23.232], [5.746, 2.687, 23.656], [1.956, 8.329, 17.324], [1.464, 1.914, 16.677], [9.247, 7.939, 23.657], [9.244, 9.374, 22.128], [0.646, 8.5, 18.88], [0.265, 7.316, 15.243], [2.238, 7.937, 23.658], [7.493, 6.79, 23.237], [7.493, 0.285, 21.648], [3.993, 0.285, 21.646], [2.244, 4.123, 22.136], [5.744, 7.938, 23.665], [9.244, 5.496, 23.606], [5.838, 3.896, 19.956], [0.612, 3.053, 18.313], [9.288, 4.111, 19.982], [9.183, 7.114, 16.519], [2.903, 6.496, 17.627], [7.409, 8.588, 19.624], [7.128, 3.218, 14.675], [7.497, 3.011, 21.841], [3.993, 5.536, 21.65], [0.496, 5.528, 21.653], [6.863, 7.086, 18.624], [0.495, 3.002, 21.843], [3.993, 6.787, 23.237], [5.74, 0.247, 23.602], [2.242, 9.372, 22.127], [4.709, 2.196, 15.233], [0.493, 8.252, 21.834], [2.246, 5.494, 23.607], [5.745, 4.127, 22.131], [9.9, 6.671, 18.374], [3.903, -0.05, 19.572], [1.602, 3.243, 15.033], [5.743, 9.375, 22.133], [9.247, 4.125, 22.135], [7.597, 3.109, 19.309], [5.971, -0.034, 15.662], [2.227, 9.358, 19.962], [0.595, 1.746, 19.849], [5.609, 9.33, 20.073], [2.241, 2.684, 23.664], [0.592, 0.387, 18.344], [3.994, 3.01, 21.846], [9.8, 1.76, 16.324], [8.991, 1.52, 19.44], [3.878, 3.27, 19.335], [1.968, 0.229, 15.798], [9.242, 0.244, 23.601], [3.994, 8.258, 21.848], [0.493, 0.278, 21.649], [3.386, 2.355, 17.462], [9.357, 9.118, 19.928], [7.492, 5.537, 21.653], [9.746, 8.988, 17.165], [1.919, 8.76, 15.317], [9.244, 2.686, 23.661], [5.742, 5.496, 23.605], [7.613, 4.385, 17.718], [7.494, 1.541, 23.23], [0.496, 5.046, 19.158], [7.493, 8.259, 21.846], [2.242, 0.242, 23.599], [3.992, 1.537, 23.232], [5.297, 1.291, 17.111], [1.759, 6.735, 19.297], [2.144, 4.123, 20.045], [2.595, 1.573, 19.849], [4.172, 4.999, 18.234], [4.451, 10.053, 17.673], [6.028, 8.806, 16.796], [1.418, 9.185, 13.418], [3.906, 8.797, 14.757], [2.71, 6.537, 15.403], [4.743, 7.201, 16.89], [5.278, 4.904, 15.551], [8.46, 3.328, 16.148], [1.431, 5.194, 17.181], [4.615, 6.833, 14.829], [7.299, 1.931, 17.444], [7.288, 7.368, 15.976], [4.536, 0.153, 14.259], [6.005, 5.658, 17.576], [4.855, 3.662, 13.252], [0.997, 5.34, 15.184], [9.042, 0.419, 17.704], [2.62, 3.02, 13.308], [5.184, 1.598, 19.15]]}, "run_times": ["melt and quench of 2 cells with the learned potential PET-MAD, 64 runs (165 atoms): 1,986 to 4,777 s each on 4 vCPUs (AMD EPYC, Intel Xeon).", "r²SCAN relaxation, 128 runs (165 atoms): 116 to 967 s each on 16 vCPUs (AMD EPYC, Intel Xeon).", "HSE06 single point, 4 runs (165 atoms): 430 to 681 s each on 16 vCPUs (AMD EPYC)."]}